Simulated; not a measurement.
{"material": "amorphous SiO₂/largely crystalline HfO₂ with an oxide layer of 50% La and 50% Lu", "family": "dipole layers between amorphous silica and largely crystalline hafnia", "design": {"dopant": "La", "codopant": "Lu", "share": 50}, "added_cations_1e14_per_cm2": {"La": 3.63, "Lu": 3.63}, "method": "Learned potentials made this structure. NEP89 quenched the two films, and PET-MAD relaxed them, and then, with every mass set to 25 u, melted the middle of the stack at 5000 K, held it at 3200 K for 4.5 ps, cooled it to 1400 K in 9 ps and then to 100 K, and relaxed it. r²SCAN at 500 eV (PAW, Γ point, dipole correction) then relaxed it for up to 12 steps, towards 0.12 eV/Å. Atoms tagged 0 stayed where the potentials put them, and those tagged 2 moved as one body. The undoped stacks' and crystalline oxides' values were calculated beforehand in the DFT code, with the same PAW files. A threshold shift is the vacuum step of a blank, which is the same stack with a layer of HfO₂, less this stack's.", "check_against_measurements": "This method missed its check: for six elements, differences between mean shifts were 0.32 V off, where 0.25 was allowed and predicting no change gives 0.44. That supports a large change's direction, and not its size. The other quantities are unchecked. No measured shift was compared for Lu.", "limits": "There is no silicon channel, gate metal or fixed charge, and the layer was put at the interface by hand. The potentials have no explicit long-range electrostatics. PET-MAD's energies favour large dipoles more than r²SCAN's do, so it probably exaggerates differences between layers. The slab's free faces can set its gap. The melt's height is fixed by an assumed volume for each oxide, which the added thickness mostly repeats.", "note": "This is one small glass. Its step scatters from glass to glass by 0.6 to 1.2 V, depending on the layer, so only the mean of many is a prediction. A state's shares are as the DFT code divides it among the atoms, and another division would give other shares.", "zero_of_the_shifts": "The blank only adds HfO₂ to HfO₂, which should shift nothing, yet its vacuum step lies 0.26 ± 0.05 V from that of the stack with no layer, for an unknown cause. So the zero of these shifts is unsure by about that much, and those from the blank were mostly more negative than the measured ones.", "threshold_shift_of_all_cells_V": {"mean": -0.413, "standard_error": 0.068, "cells": 128, "mean_from_the_stack_with_no_layer": -0.148}, "r2SCAN": {"vacuum_step_hafnia_less_silica_eV": -1.969, "slab_gap_eV": 4.084, "highest_filled_state_shares": {"Si": 0.01, "O": 0.87, "Hf": 0.0, "Lu": 0.06, "La": 0.05}, "lowest_empty_state_shares": {"Si": 0.0, "O": 0.4, "Hf": 0.6, "Lu": 0.0, "La": 0.0}, "threshold_shift_V": 0.596, "largest_force_left_eV_per_angstrom": 0.075, "dopants": {"La": {"effective_coordination_number": 5.33, "oxygen_bond_angstrom": 2.431, "share_of_its_oxygens_on_Si": 0.47, "share_of_its_oxygens_on_Hf": 0.42}, "Lu": {"effective_coordination_number": 5.34, "oxygen_bond_angstrom": 2.201, "share_of_its_oxygens_on_Si": 0.28, "share_of_its_oxygens_on_Hf": 0.61}}, "Si_O_Si_bridges": 43, "oxygens_on_one_Si": 10, "O_O_bonds": 0}, "structure_from_the_learned_potentials": {"cell_angstrom": [10.5, 10.5, 29.0], "elements": "Si Si Si O Si O Si O O O O Si Si Si Si O O Si O Si Si O O Si O Si O O Si O O Si O Si O Si Si O Si Si Si O O O O O O O O Si O O O O Si O O O O O O O O O O O O O O O O O O Hf Hf O O O O O O O O O Hf O O O O O O O O Hf O O O Hf O Hf O O Hf O Hf Hf Hf O O O Hf O O Hf Hf O O Hf O O Hf Hf O O O Hf Hf O O Hf Hf O Hf O O O O Hf Hf O O Hf O O Lu O O La O O Lu O O Lu Lu O O O La O O O La La", "tags": "10111100011101110101110110100110100001000111000001010100100100000101011121111211211122212221211122121122112222222211222211212111121121211212122111111111111111111111", "positions_angstrom": [[3.196, 7.928, 12.602], [4.583, 10.281, 6.034], [4.469, 6.329, 10.366], [7.333, 10.472, 18.119], [7.89, 9.276, 12.853], [8.277, 3.825, 9.996], [7.96, 3.932, 8.42], [3.571, 0.845, 5.277], [2.392, 4.998, 7.539], [10.191, 6.445, 15.269], [5.726, 7.001, 9.549], [8.125, 6.539, 11.728], [2.43, 1.911, 5.794], [2.462, 0.048, 11.176], [4.675, 3.221, 10.34], [3.104, 0.613, 9.789], [4.439, 0.126, 7.637], [9.41, 5.472, 14.244], [9.932, 1.533, 7.293], [7.444, 3.666, 11.376], [9.921, 10.256, 10.624], [4.186, 6.799, 11.892], [4.771, 2.489, 8.815], [9.393, 2.608, 13.711], [4.858, 4.798, 10.135], [3.667, 1.329, 8.439], [3.09, 6.588, 9.61], [2.744, 3.464, 5.365], [8.448, 7.494, 6.591], [7.349, 7.911, 12.124], [8.895, 10.064, 11.855], [3.612, 7.319, 6.322], [1.863, 7.373, 13.351], [7.721, 10.218, 5.853], [0.664, 5.128, 5.673], [2.115, 6.365, 8.37], [6.062, 6.389, 8.06], [7.982, 5.284, 15.029], [2.249, 4.91, 5.914], [8.604, 1.15, 8.146], [9.87, 1.815, 5.689], [9.301, 6.3, 12.839], [10.297, 8.802, 10.025], [8.804, 6.674, 10.263], [9.361, 3.34, 5.352], [0.924, 1.578, 5.224], [7.606, 2.42, 7.962], [9.434, 7.773, 7.869], [8.337, 8.736, 5.551], [9.929, 7.396, 9.335], [4.711, 6.505, 7.2], [3.345, 3.035, 11.196], [7.852, 10.403, 7.466], [9.118, 0.748, 9.617], [9.651, 4.77, 6.095], [9.295, 4.494, 7.668], [0.667, 6.4, 9.092], [6.132, 10.405, 5.508], [3.072, 6.178, 5.265], [8.803, 8.836, 14.129], [4.128, 8.732, 5.735], [7.008, 7.414, 7.285], [8.808, 6.131, 5.761], [6.715, 4.896, 8.05], [2.352, 7.602, 7.331], [4.035, 8.516, 13.877], [8.712, 0.802, 5.11], [2.806, 8.964, 11.388], [2.51, 1.845, 7.421], [2.992, 0.711, 12.559], [7.174, 5.225, 11.836], [6.067, 2.833, 11.166], [8.691, 1.648, 23.817], [3.144, 6.986, 19.689], [5.918, 1.592, 18.429], [9.817, 8.6, 20.122], [10.261, 0.007, 18.274], [8.66, 3.399, 21.862], [4.526, 3.239, 18.28], [7.086, 6.748, 18.09], [1.006, 8.634, 23.89], [4.525, 8.614, 20.226], [9.72, 6.746, 18.135], [1.932, 3.696, 18.171], [4.815, 5.136, 22.347], [8.694, 8.641, 23.826], [8.658, 10.388, 21.87], [4.521, 7.012, 18.166], [5.935, 3.39, 22.05], [3.445, 1.641, 23.829], [8.663, 6.899, 21.861], [4.6, 1.63, 20.222], [0.69, 6.893, 22.061], [3.19, 3.413, 19.795], [10.16, 4.074, 13.966], [9.803, 5.167, 20.238], [3.446, 8.632, 23.817], [7.404, 6.89, 23.443], [2.014, 5.217, 20.141], [10.07, 5.145, 22.348], [1.751, 1.658, 16.583], [2.096, 8.873, 19.328], [7.399, 3.394, 23.443], [3.411, 6.87, 21.869], [8.413, 6.891, 19.77], [3.372, 10.376, 19.795], [10.071, 8.64, 22.36], [3.405, 10.393, 21.872], [3.406, 3.381, 21.863], [3.444, 5.128, 23.823], [10.071, 1.642, 22.355], [1.004, 1.643, 23.885], [1.001, 5.142, 23.881], [7.402, 10.392, 23.451], [5.958, 8.668, 18.31], [7.334, 1.692, 19.884], [0.683, 3.392, 22.064], [2.155, 10.388, 23.46], [6.255, 8.638, 23.874], [0.684, 10.39, 22.077], [5.767, 5.144, 18.435], [0.606, 5.164, 18.682], [6.25, 5.141, 23.872], [2.129, 1.53, 19.592], [8.691, 5.149, 23.814], [0.525, 8.494, 17.893], [0.705, 1.832, 18.185], [5.288, 4.929, 16.435], [7.308, 8.634, 19.82], [2.154, 6.884, 23.454], [8.699, 10.409, 19.717], [1.65, 8.559, 16.223], [4.814, 1.642, 22.353], [7.098, 3.477, 17.964], [6.252, 1.647, 23.876], [9.826, 1.681, 20.212], [6.776, 10.248, 13.511], [4.822, 8.636, 22.35], [8.448, 3.384, 19.725], [5.93, 10.391, 22.066], [7.282, 5.099, 19.937], [2.155, 3.388, 23.452], [5.936, 6.886, 22.052], [4.516, 5.155, 20.094], [6.833, 3.538, 15.823], [8.359, 2.914, 12.467], [5.989, 1.583, 16.33], [3.334, 6.772, 15.777], [2.549, 4.827, 15.287], [6.529, 8.617, 16.363], [0.363, 8.295, 14.56], [0.119, 1.64, 13.488], [9.88, 3.462, 18.212], [8.21, 7.159, 16.297], [3.271, 3.212, 16.369], [4.677, 10.36, 18.236], [0.856, 0.356, 11.051], [1.812, 6.69, 18.062], [7.97, 0.032, 15.796], [3.881, 2.378, 14.528], [8.435, 2.279, 14.991], [9.529, 8.805, 16.516], [2.158, 2.928, 13.144], [4.59, 0.254, 14.242]]}, "structure_after_r2SCAN": {"cell_angstrom": [10.5, 10.5, 29.0], "elements": "Si Si Si O Si O Si O O O O Si Si Si Si O O Si O Si Si O O Si O Si O O Si O O Si O Si O Si Si O Si Si Si O O O O O O O O Si O O O O Si O O O O O O O O O O O O O O O O O O Hf Hf O O O O O O O O O Hf O O O O O O O O Hf O O O Hf O Hf O O Hf O Hf Hf Hf O O O Hf O O Hf Hf O O Hf O O Hf Hf O O O Hf Hf O O Hf Hf O Hf O O O O Hf Hf O O Hf O O Lu O O La O O Lu O O Lu Lu O O O La O O O La La", "tags": "10111100011101110101110110100110100001000111000001010100100100000101011121111211211122212221211122121122112222222211222211212111121121211212122111111111111111111111", "positions_angstrom": [[3.383, 8.009, 12.521], [4.583, 10.281, 6.034], [4.496, 6.329, 10.332], [7.646, 10.681, 17.907], [7.942, 9.261, 12.803], [8.298, 3.822, 9.995], [7.96, 3.932, 8.42], [3.571, 0.845, 5.277], [2.392, 4.998, 7.539], [10.452, 6.633, 15.01], [5.737, 7.027, 9.534], [8.127, 6.565, 11.632], [2.43, 1.911, 5.794], [2.529, 0.078, 11.18], [4.708, 3.233, 10.308], [3.126, 0.657, 9.797], [4.439, 0.126, 7.637], [9.654, 5.629, 14.036], [9.932, 1.533, 7.293], [7.454, 3.702, 11.366], [9.978, 10.224, 10.594], [4.28, 6.792, 11.866], [4.771, 2.489, 8.815], [9.56, 2.748, 13.604], [4.901, 4.807, 10.093], [3.667, 1.329, 8.439], [3.089, 6.566, 9.619], [2.744, 3.464, 5.365], [8.448, 7.494, 6.591], [7.357, 7.936, 12.052], [9.018, 10.036, 11.876], [3.612, 7.319, 6.322], [2.039, 7.514, 13.276], [7.721, 10.218, 5.853], [0.664, 5.128, 5.673], [2.115, 6.365, 8.37], [6.062, 6.389, 8.06], [8.241, 5.445, 14.848], [2.249, 4.91, 5.914], [8.604, 1.15, 8.146], [9.87, 1.815, 5.689], [9.422, 6.367, 12.607], [10.328, 8.749, 10.037], [8.726, 6.659, 10.136], [9.361, 3.34, 5.352], [0.924, 1.578, 5.224], [7.606, 2.42, 7.962], [9.434, 7.773, 7.869], [8.337, 8.736, 5.551], [9.929, 7.371, 9.314], [4.711, 6.505, 7.2], [3.364, 3.062, 11.138], [7.852, 10.403, 7.466], [9.147, 0.714, 9.609], [9.651, 4.77, 6.095], [9.295, 4.494, 7.668], [0.666, 6.371, 9.09], [6.132, 10.405, 5.508], [3.072, 6.178, 5.265], [8.824, 8.755, 14.085], [4.128, 8.732, 5.735], [7.008, 7.414, 7.285], [8.808, 6.131, 5.761], [6.715, 4.896, 8.05], [2.352, 7.602, 7.331], [4.264, 8.601, 13.76], [8.712, 0.802, 5.11], [3.012, 9.024, 11.304], [2.51, 1.845, 7.421], [3.01, 0.731, 12.586], [7.175, 5.259, 11.822], [6.088, 2.854, 11.163], [9.056, 1.871, 23.544], [3.479, 7.201, 19.428], [6.243, 1.802, 18.208], [10.186, 8.818, 19.834], [10.602, 0.243, 18.01], [9.026, 3.622, 21.589], [4.866, 3.447, 18.064], [7.394, 6.971, 17.861], [1.371, 8.857, 23.617], [4.88, 8.832, 19.961], [10.05, 6.942, 17.879], [2.274, 3.9, 17.909], [5.18, 5.359, 22.074], [9.059, 8.864, 23.553], [9.023, 10.61, 21.597], [4.839, 7.214, 17.919], [6.3, 3.613, 21.777], [3.81, 1.864, 23.556], [9.029, 7.121, 21.588], [4.948, 1.83, 19.97], [1.056, 7.116, 21.788], [3.517, 3.622, 19.537], [10.369, 4.206, 13.738], [10.158, 5.375, 19.97], [3.811, 8.854, 23.544], [7.77, 7.112, 23.17], [2.355, 5.425, 19.874], [10.436, 5.368, 22.075], [2.1, 1.865, 16.266], [2.436, 9.077, 19.09], [7.764, 3.617, 23.17], [3.777, 7.093, 21.596], [8.756, 7.096, 19.5], [3.693, 10.588, 19.532], [10.436, 8.862, 22.087], [3.77, 10.616, 21.599], [3.771, 3.604, 21.59], [3.809, 5.35, 23.55], [10.436, 1.865, 22.082], [1.369, 1.865, 23.612], [1.366, 5.365, 23.608], [7.767, 10.614, 23.178], [6.271, 8.876, 18.109], [7.688, 1.918, 19.639], [1.048, 3.615, 21.791], [2.521, 10.611, 23.187], [6.62, 8.86, 23.601], [1.049, 10.612, 21.804], [6.098, 5.359, 18.188], [0.941, 5.372, 18.406], [6.615, 5.364, 23.599], [2.478, 1.734, 19.282], [9.056, 5.372, 23.541], [0.822, 8.703, 17.683], [1.055, 2.056, 17.868], [5.508, 5.114, 16.201], [7.675, 8.845, 19.585], [2.519, 7.107, 23.181], [9.055, 10.637, 19.452], [1.917, 8.798, 15.993], [5.179, 1.864, 22.08], [7.409, 3.682, 17.694], [6.617, 1.87, 23.603], [10.185, 1.911, 19.945], [6.907, 10.327, 13.435], [5.187, 8.858, 22.077], [8.8, 3.599, 19.442], [6.295, 10.614, 21.793], [7.631, 5.302, 19.676], [2.52, 3.611, 23.178], [6.302, 7.109, 21.779], [4.865, 5.372, 19.841], [7.032, 3.709, 15.542], [8.361, 2.99, 12.502], [6.24, 1.752, 16.118], [3.559, 6.932, 15.556], [2.758, 4.958, 15.079], [6.762, 8.838, 16.162], [0.564, 8.556, 14.382], [0.221, 1.719, 13.344], [10.222, 3.673, 17.93], [8.457, 7.378, 16.007], [3.661, 3.442, 16.138], [4.987, 10.572, 17.983], [0.918, 0.288, 11.039], [2.142, 6.91, 17.811], [8.224, 0.216, 15.609], [4.25, 2.595, 14.3], [8.747, 2.48, 14.984], [9.813, 9.013, 16.32], [2.289, 3.035, 13.102], [4.751, 0.384, 14.221]]}, "run_times": ["melt and quench of 2 cells with the learned potential PET-MAD, 64 runs (164 atoms): 2,017 to 5,329 s each on 4 vCPUs (AMD EPYC, Intel Xeon).", "r²SCAN relaxation, 128 runs (164 atoms): 129 to 757 s each on 16 vCPUs (AMD EPYC, Intel Xeon).", "HSE06 single point, 4 runs (164 atoms): 446 to 732 s each on 16 vCPUs (AMD EPYC, Intel Xeon)."]}